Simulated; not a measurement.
{"formula": "C12H12Na2O14Rb2", "space_group": "P-1", "property": "infrared spectrum", "method": {"name": "r²SCAN+rVV10, from the harmonic vibrations at Γ and the Born charges, with the response to a field in r²SCAN", "program": "dft", "known_error": "In our tests of r²SCAN on 200 measured infrared and Raman lines of 41 crystals, half of the frequencies were within 1.6% and nine in ten within 7%, soft ones worst, but no intensity was compared with a measurement."}, "notes": ["By symmetry, the optical modes are 60Ag, seen in Raman spectra alone; and 63Au, seen in infrared spectra alone.", "Only a few kinds of bond are examined in naming a mode's motion, so it may also stretch others.", "The lines are at their harmonic, transverse frequencies, and a negative one is imaginary. Stability away from Γ wasn't calculated. Intensities are areas, averaged over directions and for a mole of the formula as it's written. A relative one has the largest as 100, and is null where symmetry forbids the line. Only the main shares of the kinetic energy are given.", "The remaining notes are on the crystal's structure and ground state.", "The gap in r²SCAN+rVV10 is typically 20 to 30% too narrow, by our tests."], "caution": "Some of these results are doubtful; see the notes after them.", "values": {"infrared_active_lines": 63, "strongest_line_cm-1": null, "as_calculated_for_the_unstable_structure": {"strongest_line_cm-1": null, "its_intensity_km_per_mol": null, "total_intensity_km_per_mol": 29530, "highest_polar_longitudinal_frequency_cm-1": 3540, "lines": [{"frequency_cm-1": -465, "symmetry": "Au", "relative_intensity": 100, "raman_active": false, "kinetic_energy": "H 81%"}, {"frequency_cm-1": -64, "symmetry": "Au", "relative_intensity": 9, "raman_active": false, "kinetic_energy": "O 38%, H 19%, Na 18%"}, {"frequency_cm-1": 48, "symmetry": "Au", "relative_intensity": 1, "raman_active": false, "kinetic_energy": "O 64%, C 15%"}, {"frequency_cm-1": 50, "symmetry": "Ag", "relative_intensity": null, "raman_active": true, "kinetic_energy": "Rb 52%, O 25%, C 21%"}, {"frequency_cm-1": 57, "symmetry": "Au", "relative_intensity": 0, "raman_active": false, "kinetic_energy": "O 45%, Rb 27%"}, {"frequency_cm-1": 58, "symmetry": "Ag", "relative_intensity": null, "raman_active": true, "kinetic_energy": "Rb 59%, O 26%"}, {"frequency_cm-1": 68, "symmetry": "Ag", "relative_intensity": null, "raman_active": true, "kinetic_energy": "Rb 55%, O 36%"}, {"frequency_cm-1": 74, "symmetry": "Au", "relative_intensity": 0, "raman_active": false, "kinetic_energy": "O 49%, Rb 34%"}, {"frequency_cm-1": 90, "symmetry": "Ag", "relative_intensity": null, "raman_active": true, "kinetic_energy": "O 49%, Rb 27%, C 19%"}, {"frequency_cm-1": 92, "symmetry": "Ag", "relative_intensity": null, "raman_active": true, "kinetic_energy": "O 68%"}, {"frequency_cm-1": 96, "symmetry": "Au", "relative_intensity": 0, "raman_active": false, "kinetic_energy": "O 41%, Rb 24%, C 19%"}, {"frequency_cm-1": 105, "symmetry": "Ag", "relative_intensity": null, "raman_active": true, "kinetic_energy": "O 66%"}, {"frequency_cm-1": 106, "symmetry": "Au", "relative_intensity": 0, "raman_active": false, "kinetic_energy": "O 63%, Rb 24%"}, {"frequency_cm-1": 113, "symmetry": "Au", "relative_intensity": 0, "raman_active": false, "kinetic_energy": "O 69%, C 17%"}, {"frequency_cm-1": 116, "symmetry": "Ag", "relative_intensity": null, "raman_active": true, "kinetic_energy": "O 78%, C 17%"}, {"frequency_cm-1": 124, "symmetry": "Au", "relative_intensity": 1, "raman_active": false, "kinetic_energy": "O 43%, Rb 35%, C 15%"}, {"frequency_cm-1": 124, "symmetry": "Ag", "relative_intensity": null, "raman_active": true, "kinetic_energy": "Rb 42%, O 38%"}, {"frequency_cm-1": 135, "symmetry": "Ag", "relative_intensity": null, "raman_active": true, "kinetic_energy": "O 60%, Rb 18%"}, {"frequency_cm-1": 139, "symmetry": "Au", "relative_intensity": 1, "raman_active": false, "kinetic_energy": "O 61%, C 16%"}, {"frequency_cm-1": 143, "symmetry": "Ag", "relative_intensity": null, "raman_active": true, "kinetic_energy": "O 44%, Na 22%, C 21%"}, {"frequency_cm-1": 144, "symmetry": "Au", "relative_intensity": 0, "raman_active": false, "kinetic_energy": "O 72%"}, {"frequency_cm-1": 150, "symmetry": "Au", "relative_intensity": 0, "raman_active": false, "kinetic_energy": "O 53%, C 19%, Na 17%"}, {"frequency_cm-1": 151, "symmetry": "Ag", "relative_intensity": null, "raman_active": true, "kinetic_energy": "O 51%, Na 24%, C 18%"}, {"frequency_cm-1": 164, "symmetry": "Ag", "relative_intensity": null, "raman_active": true, "kinetic_energy": "O 38%, C 26%, Na 26%"}, {"frequency_cm-1": 164, "symmetry": "Au", "relative_intensity": 3, "raman_active": false, "kinetic_energy": "O 48%, Rb 21%, Na 17%"}, {"frequency_cm-1": 167, "symmetry": "Ag", "relative_intensity": null, "raman_active": true, "kinetic_energy": "O 54%, Na 26%, C 18%"}, {"frequency_cm-1": 180, "symmetry": "Ag", "relative_intensity": null, "raman_active": true, "kinetic_energy": "O 49%, Na 30%"}, {"frequency_cm-1": 183, "symmetry": "Au", "relative_intensity": 0, "raman_active": false, "kinetic_energy": "O 51%, Na 20%, C 19%"}, {"frequency_cm-1": 198, "symmetry": "Ag", "relative_intensity": null, "raman_active": true, "kinetic_energy": "O 62%, Na 22%"}, {"frequency_cm-1": 200, "symmetry": "Au", "relative_intensity": 6, "raman_active": false, "kinetic_energy": "O 42%, Na 39%"}, {"frequency_cm-1": 208, "symmetry": "Au", "relative_intensity": 0, "raman_active": false, "kinetic_energy": "O 92%"}, {"frequency_cm-1": 213, "symmetry": "Ag", "relative_intensity": null, "raman_active": true, "kinetic_energy": "O 46%, Na 29%, C 19%"}, {"frequency_cm-1": 219, "symmetry": "Ag", "relative_intensity": null, "raman_active": true, "kinetic_energy": "O 75%, Na 18%"}, {"frequency_cm-1": 230, "symmetry": "Au", "relative_intensity": 0, "raman_active": false, "kinetic_energy": "O 45%, Na 26%, C 18%"}, {"frequency_cm-1": 254, "symmetry": "Ag", "relative_intensity": null, "raman_active": true, "kinetic_energy": "O 70%, C 16%"}, {"frequency_cm-1": 269, "symmetry": "Au", "relative_intensity": 0, "raman_active": false, "kinetic_energy": "O 64%, C 24%"}, {"frequency_cm-1": 274, "symmetry": "Ag", "relative_intensity": null, "raman_active": true, "kinetic_energy": "O 61%, C 23%"}, {"frequency_cm-1": 283, "symmetry": "Ag", "relative_intensity": null, "raman_active": true, "kinetic_energy": "O 51%, Na 37%"}, {"frequency_cm-1": 287, "symmetry": "Au", "relative_intensity": 2, "raman_active": false, "kinetic_energy": "O 48%, Na 23%"}, {"frequency_cm-1": 290, "symmetry": "Au", "relative_intensity": 4, "raman_active": false, "kinetic_energy": "O 41%, Na 27%, C 17%"}, {"frequency_cm-1": 304, "symmetry": "Au", "relative_intensity": 8, "raman_active": false, "kinetic_energy": "O 56%, H 21%"}, {"frequency_cm-1": 323, "symmetry": "Ag", "relative_intensity": null, "raman_active": true, "kinetic_energy": "O 61%, C 20%, H 17%"}, {"frequency_cm-1": 372, "symmetry": "Ag", "relative_intensity": null, "raman_active": true, "kinetic_energy": "O 50%, C 25%, H 25%"}, {"frequency_cm-1": 383, "symmetry": "Au", "relative_intensity": 3, "raman_active": false, "kinetic_energy": "O 66%, H 20%"}, {"frequency_cm-1": 397, "symmetry": "Ag", "relative_intensity": null, "raman_active": true, "kinetic_energy": "O 46%, H 28%, C 26%"}, {"frequency_cm-1": 448, "symmetry": "Au", "relative_intensity": 15, "raman_active": false, "kinetic_energy": "O 46%, H 29%, C 22%"}, {"frequency_cm-1": 465, "symmetry": "Au", "relative_intensity": 3, "raman_active": false, "kinetic_energy": "O 47%, H 27%, C 26%"}, {"frequency_cm-1": 480, "symmetry": "Ag", "relative_intensity": null, "raman_active": true, "kinetic_energy": "C 54%, O 38%"}, {"frequency_cm-1": 515, "symmetry": "Au", "relative_intensity": 1, "raman_active": false, "kinetic_energy": "O 47%, C 28%, H 25%"}, {"frequency_cm-1": 527, "symmetry": "Ag", "relative_intensity": null, "raman_active": true, "kinetic_energy": "O 52%, C 36%"}, {"frequency_cm-1": 542, "symmetry": "Ag", "relative_intensity": null, "raman_active": true, "kinetic_energy": "O 50%, C 26%, H 24%"}, {"frequency_cm-1": 543, "symmetry": "Au", "relative_intensity": 1, "raman_active": false, "kinetic_energy": "C 37%, O 36%, H 27%"}, {"frequency_cm-1": 581, "symmetry": "Ag", "relative_intensity": null, "raman_active": true, "kinetic_energy": "H 38%, O 33%, C 29%"}, {"frequency_cm-1": 597, "symmetry": "Au", "relative_intensity": 3, "raman_active": false, "kinetic_energy": "O 50%, C 36%"}, {"frequency_cm-1": 614, "symmetry": "Au", "relative_intensity": 0, "raman_active": false, "kinetic_energy": "C 35%, H 34%, O 31%"}, {"frequency_cm-1": 617, "symmetry": "Ag", "relative_intensity": null, "raman_active": true, "kinetic_energy": "H 68%, C 16%, O 15%"}, {"frequency_cm-1": 620, "symmetry": "Ag", "relative_intensity": null, "raman_active": true, "kinetic_energy": "O 48%, C 42%"}, {"frequency_cm-1": 624, "symmetry": "Au", "relative_intensity": 4, "raman_active": false, "kinetic_energy": "H 59%, O 22%, C 18%"}, {"frequency_cm-1": 673, "symmetry": "Au", "relative_intensity": 1, "raman_active": false, "kinetic_energy": "C 48%, O 38%"}, {"frequency_cm-1": 689, "symmetry": "Ag", "relative_intensity": null, "raman_active": true, "kinetic_energy": "C 49%, O 43%"}, {"frequency_cm-1": 703, "symmetry": "Au", "relative_intensity": 0, "raman_active": false, "kinetic_energy": "O 48%, C 42%"}, {"frequency_cm-1": 713, "symmetry": "Ag", "relative_intensity": null, "raman_active": true, "kinetic_energy": "C 51%, O 38%"}, {"frequency_cm-1": 742, "symmetry": "Ag", "relative_intensity": null, "raman_active": true, "kinetic_energy": "O 67%, C 26%"}, {"frequency_cm-1": 742, "symmetry": "Au", "relative_intensity": 0, "raman_active": false, "kinetic_energy": "C 63%, O 29%"}, {"frequency_cm-1": 788, "symmetry": "Ag", "relative_intensity": null, "raman_active": true, "kinetic_energy": "O 57%, C 39%"}, {"frequency_cm-1": 847, "symmetry": "Au", "relative_intensity": 0, "raman_active": false, "kinetic_energy": "C 75%"}, {"frequency_cm-1": 849, "symmetry": "Ag", "relative_intensity": null, "raman_active": true, "kinetic_energy": "C 50%, O 43%"}, {"frequency_cm-1": 852, "symmetry": "Au", "relative_intensity": 1, "raman_active": false, "kinetic_energy": "O 60%, C 35%"}, {"frequency_cm-1": 853, "symmetry": "Ag", "relative_intensity": null, "raman_active": true, "kinetic_energy": "C 55%, O 37%"}, {"frequency_cm-1": 897, "symmetry": "Au", "relative_intensity": 0, "raman_active": false, "kinetic_energy": "C 42%, O 40%, H 18%"}, {"frequency_cm-1": 902, "symmetry": "Ag", "relative_intensity": null, "raman_active": true, "kinetic_energy": "C 42%, O 35%, H 23%"}, {"frequency_cm-1": 908, "symmetry": "Au", "relative_intensity": 0, "raman_active": false, "kinetic_energy": "C 47%, O 39%"}, {"frequency_cm-1": 927, "symmetry": "Ag", "relative_intensity": null, "raman_active": true, "kinetic_energy": "O 53%, C 43%"}, {"frequency_cm-1": 945, "symmetry": "Au", "relative_intensity": 0, "raman_active": false, "kinetic_energy": "C 53%, H 37%"}, {"frequency_cm-1": 950, "symmetry": "Ag", "relative_intensity": null, "raman_active": true, "kinetic_energy": "C 54%, H 39%"}, {"frequency_cm-1": 964, "symmetry": "Au", "relative_intensity": 0, "raman_active": false, "kinetic_energy": "C 49%, O 31%, H 20%"}, {"frequency_cm-1": 977, "symmetry": "Ag", "relative_intensity": null, "raman_active": true, "kinetic_energy": "C 45%, O 40%, H 15%"}, {"frequency_cm-1": 1067, "symmetry": "Au", "relative_intensity": 1, "raman_active": false, "kinetic_energy": "C 65%, H 29%"}, {"frequency_cm-1": 1069, "symmetry": "Ag", "relative_intensity": null, "raman_active": true, "kinetic_energy": "C 66%, H 27%"}, {"frequency_cm-1": 1084, "symmetry": "Au", "relative_intensity": 0, "raman_active": false, "kinetic_energy": "C 61%, H 30%"}, {"frequency_cm-1": 1085, "symmetry": "Ag", "relative_intensity": null, "raman_active": true, "kinetic_energy": "C 61%, H 31%"}, {"frequency_cm-1": 1121, "symmetry": "Au", "relative_intensity": 5, "raman_active": false, "kinetic_energy": "C 65%, H 26%"}, {"frequency_cm-1": 1122, "symmetry": "Ag", "relative_intensity": null, "raman_active": true, "kinetic_energy": "C 66%, H 25%"}, {"frequency_cm-1": 1205, "symmetry": "Au", "relative_intensity": 0, "raman_active": false, "kinetic_energy": "H 86%"}, {"frequency_cm-1": 1206, "symmetry": "Ag", "relative_intensity": null, "raman_active": true, "kinetic_energy": "H 84%"}, {"frequency_cm-1": 1275, "symmetry": "Ag", "relative_intensity": null, "raman_active": true, "kinetic_energy": "H 68%, C 27%"}, {"frequency_cm-1": 1276, "symmetry": "Au", "relative_intensity": 1, "raman_active": false, "kinetic_energy": "H 92%"}, {"frequency_cm-1": 1280, "symmetry": "Au", "relative_intensity": 0, "raman_active": false, "kinetic_energy": "H 71%, C 24%"}, {"frequency_cm-1": 1302, "symmetry": "Ag", "relative_intensity": null, "raman_active": true, "kinetic_energy": "H 61%, C 34%"}, {"frequency_cm-1": 1304, "symmetry": "Au", "relative_intensity": 0, "raman_active": false, "kinetic_energy": "H 55%, C 40%"}, {"frequency_cm-1": 1309, "symmetry": "Ag", "relative_intensity": null, "raman_active": true, "kinetic_energy": "H 46%, C 39%, O 15%"}, {"frequency_cm-1": 1313, "symmetry": "Au", "relative_intensity": 0, "raman_active": false, "kinetic_energy": "H 60%, C 30%"}, {"frequency_cm-1": 1333, "symmetry": "Au", "relative_intensity": 2, "raman_active": false, "kinetic_energy": "H 90%"}, {"frequency_cm-1": 1367, "symmetry": "Ag", "relative_intensity": null, "raman_active": true, "kinetic_energy": "C 64%, O 19%, H 17%"}, {"frequency_cm-1": 1372, "symmetry": "Au", "relative_intensity": 5, "raman_active": false, "kinetic_energy": "C 54%, H 26%, O 19%"}, {"frequency_cm-1": 1382, "symmetry": "Au", "relative_intensity": 4, "raman_active": false, "kinetic_energy": "H 45%, C 31%, O 24%"}, {"frequency_cm-1": 1383, "symmetry": "Ag", "relative_intensity": null, "raman_active": true, "kinetic_energy": "H 48%, C 30%, O 22%"}, {"frequency_cm-1": 1413, "symmetry": "Au", "relative_intensity": 0, "raman_active": false, "kinetic_energy": "H 84%"}, {"frequency_cm-1": 1417, "symmetry": "Ag", "relative_intensity": null, "raman_active": true, "kinetic_energy": "H 74%, C 20%"}, {"frequency_cm-1": 1426, "symmetry": "Au", "relative_intensity": 2, "raman_active": false, "kinetic_energy": "C 61%, O 27%"}, {"frequency_cm-1": 1431, "symmetry": "Ag", "relative_intensity": null, "raman_active": true, "kinetic_energy": "C 60%, O 25%"}, {"frequency_cm-1": 1437, "symmetry": "Au", "relative_intensity": 3, "raman_active": false, "kinetic_energy": "C 43%, H 40%, O 17%"}, {"frequency_cm-1": 1444, "symmetry": "Ag", "relative_intensity": null, "raman_active": true, "kinetic_energy": "H 47%, C 38%"}, {"frequency_cm-1": 1464, "symmetry": "Au", "relative_intensity": 2, "raman_active": false, "kinetic_energy": "H 79%, C 17%"}, {"frequency_cm-1": 1477, "symmetry": "Ag", "relative_intensity": null, "raman_active": true, "kinetic_energy": "H 76%, C 20%"}, {"frequency_cm-1": 1573, "symmetry": "Au", "relative_intensity": 2, "raman_active": false, "kinetic_energy": "H 71%, C 20%"}, {"frequency_cm-1": 1611, "symmetry": "Au", "relative_intensity": 3, "raman_active": false, "kinetic_energy": "H 76%, C 16%"}, {"frequency_cm-1": 1632, "symmetry": "Au", "relative_intensity": 15, "raman_active": false, "kinetic_energy": "C 68%, O 27%"}, {"frequency_cm-1": 1640, "symmetry": "Ag", "relative_intensity": null, "raman_active": true, "kinetic_energy": "C 70%, O 28%"}, {"frequency_cm-1": 1664, "symmetry": "Ag", "relative_intensity": null, "raman_active": true, "kinetic_energy": "C 67%, O 31%"}, {"frequency_cm-1": 1671, "symmetry": "Ag", "relative_intensity": null, "raman_active": true, "kinetic_energy": "C 66%, O 32%"}, {"frequency_cm-1": 1727, "symmetry": "Au", "relative_intensity": 16, "raman_active": false, "kinetic_energy": "C 51%, H 25%, O 24%"}, {"frequency_cm-1": 1746, "symmetry": "Au", "relative_intensity": 6, "raman_active": false, "kinetic_energy": "C 51%, H 25%, O 24%"}, {"frequency_cm-1": 3022, "symmetry": "Ag", "relative_intensity": null, "raman_active": true, "kinetic_energy": "H 94%"}, {"frequency_cm-1": 3023, "symmetry": "Au", "relative_intensity": 0, "raman_active": false, "kinetic_energy": "H 94%"}, {"frequency_cm-1": 3035, "symmetry": "Au", "relative_intensity": 0, "raman_active": false, "kinetic_energy": "H 95%"}, {"frequency_cm-1": 3037, "symmetry": "Ag", "relative_intensity": null, "raman_active": true, "kinetic_energy": "H 95%"}, {"frequency_cm-1": 3070, "symmetry": "Ag", "relative_intensity": null, "raman_active": true, "kinetic_energy": "H 91%"}, {"frequency_cm-1": 3071, "symmetry": "Au", "relative_intensity": 0, "raman_active": false, "kinetic_energy": "H 91%"}, {"frequency_cm-1": 3101, "symmetry": "Au", "relative_intensity": 0, "raman_active": false, "kinetic_energy": "H 90%"}, {"frequency_cm-1": 3104, "symmetry": "Ag", "relative_intensity": null, "raman_active": true, "kinetic_energy": "H 91%"}, {"frequency_cm-1": 3536, "symmetry": "Au", "relative_intensity": 5, "raman_active": false, "kinetic_energy": "H 94%", "motion": "stretches O–H"}, {"frequency_cm-1": 3537, "symmetry": "Ag", "relative_intensity": null, "raman_active": true, "kinetic_energy": "H 94%", "motion": "stretches O–H"}]}}, "structure": {"cell": {"a": 5.831, "b": 8.362, "c": 10.181, "alpha": 71.95, "beta": 78.24, "gamma": 73.01}, "sites": [["Rb", "2i", 0.2075, 0.2128, 0.7092], ["Na", "2i", 0.2633, 0.8791, 0.5614], ["H", "1a", 0, 0, 0], ["H", "1h", 0.5, 0.5, 0.5], ["H", "2i", 0.0892, 0.604, 0.6677], ["H", "2i", 0.1992, 0.3823, 0.0041], ["H", "2i", 0.4148, 0.643, 0.8211], ["H", "2i", 0.4297, 0.204, 0.0723], ["H", "2i", 0.3734, 0.5481, 0.1003], ["C", "2i", 0.087, 0.1501, 0.1082], ["C", "2i", 0.2142, 0.3404, 0.2222], ["C", "2i", 0.2456, 0.1871, 0.354], ["C", "2i", 0.2417, 0.2725, 0.0954], ["C", "2i", 0.4056, 0.5251, 0.3087], ["C", "2i", 0.4068, 0.4434, 0.1952], ["O", "2i", -0.0195, 0.4526, 0.24], ["O", "2i", 0.0539, 0.8921, 0.7862], ["O", "2i", 0.079, 0.1931, 0.4548], ["O", "2i", 0.119, 0.0966, -0.0016], ["O", "2i", 0.3307, 0.6824, 0.2938], ["O", "2i", 0.4326, 0.0665, 0.3533], ["O", "2i", 0.496, 0.4176, 0.4209]], "relaxed_in": "r²SCAN+rVV10", "starting_structure": "a measured one from the Crystallography Open Database"}, "ground_state": {"method": "r²SCAN+rVV10", "program": "dft", "energy_above_hull_meV_per_atom": 122, "magnetic_order": "none"}, "notes_on_the_results": {"notes": ["The mode at 465i cm⁻¹ would give the strongest line if its frequency were real. No line or strength counts as a value, since the structure is unstable.", "The Born charges, as means over directions and each element's atoms, are 1.28 for Rb, 1.12 for Na, 0.29 for H, 0.81 for C and −1.29 for O. A line's dipole needn't follow from the mean Born charges, since their principal values run from −0.14 to 2.93 for H, from −0.54 to 2.92 for C and from −3.11 to −0.50 for O.", "An imaginary frequency means that in r²SCAN+rVV10 the crystal would distort along that vibration. Moving the atoms along the vibration at 465i cm⁻¹ would lower the space group to P1.", "A proton lies in a short hydrogen bond, which harmonic vibrations describe poorly."]}, "run_times": {"this_property": ["r²SCAN+rVV10 finite-difference Γ-point phonons with their ground state (42 atoms, 24 k-points): 18 min on 16 vCPUs (Intel Xeon).", "r²SCAN DFPT permittivity and Born charges with their ground state (42 atoms, 24 k-points, further k-points of its own for the field's response): 26 s on 16 vCPUs (Intel Xeon).", "Together these used 4.8 vCPU-hours."]}}